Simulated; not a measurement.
{"formula": "Ba2TeSe4", "space_group": "P2_1/m", "property": "Bader charges", "method": {"name": "r²SCAN+rVV10, with Bader's analysis of the density", "program": "our DFT code", "known_error": "In our tests on over 100 crystals, our DFT code's and VASP's mean charges of an element differed by 0.01 e in the median, and by about 0.3 e at most, in perchlorates, where our DFT code's match a calculation with all the electrons."}, "notes": ["Sites are numbered by element in the order of the structure's list, and are given only where an element's atoms differ by 0.05 e or more.", "A Bader charge is not an oxidation state: in a salt it's usually smaller, and in an alloy it also counts how the atoms share the space.", "Our own script averages the atoms' charges, and gives any maximum of the density on a bond between two like atoms of a non-metal or metalloid to those atoms.", "The values leave out spin–orbit coupling.", "The remaining notes are on the crystal's structure and ground state.", "Without spin–orbit coupling, a narrow gap in r²SCAN+rVV10 of a compound of Sb, Te, Hg or Tl can be too wide as well as too narrow."], "structure": {"cell": {"a": 7.356, "b": 6.935, "c": 9.212, "beta": 108.15}, "sites": [["Ba", "2e", 0.0966, 0.25, 0.4106], ["Ba", "2e", 0.7199, 0.25, 0.9411], ["Te", "2e", 0.5362, 0.25, 0.3451], ["Se", "2e", 0.198, 0.25, 0.082], ["Se", "2e", 0.8143, 0.25, 0.6204], ["Se", "4f", 0.3066, 0.0175, 0.755]], "relaxed_in": "r²SCAN+rVV10", "starting_structure": "a calculated one from the Alexandria database"}, "values": {"mean_charges_e": {"Ba": 1.46, "Te": 0.66, "Se": -0.89}, "charges_of_unlike_sites_e": {"Se1": -1.09, "Se2": -1.02, "Se3": -0.73}, "mean_basin_volumes_Å3": {"Ba": 27.5, "Te": 27.4, "Se": 35.2}}, "ground_state": {"method": "r²SCAN+rVV10", "program": "our DFT code", "energy_above_hull_meV_per_atom": 61, "magnetic_order": "none"}, "run_times": {"this_property": ["Our DFT code, r²SCAN+rVV10 single point with Bader charges (14 atoms, 90 k-points): 19 s on 16 vCPUs (AMD EPYC)."]}}